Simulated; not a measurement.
{"formula": "Sr3VSi2O8", "space_group": "P-3m1", "property": "band gap", "method": {"name": "HSE06, without phonons or spin–orbit coupling", "program": "dft", "known_error": "In our tests on seven magnetic oxides of Ti or V, HSE06's gap was 0.9 to 2.2 eV wider than the measured one."}, "notes": ["Whether the gap is direct is judged in the zone of the magnetic cell, which is twice as large as the crystal's primitive cell and folds its bands.", "Excitations within a partly filled d shell can absorb light far below this gap.", "The remaining notes are on the crystal's structure and ground state.", "r²SCAN+U can choose the wrong magnetic order, or give one to a crystal that really has none."], "structure": {"cell": {"a": 5.474, "c": 6.98}, "sites": [["Sr", "1a", 0, 0, 0], ["Sr", "2d", "1/3", "2/3", 0.3424], ["V", "1b", 0, 0, 0.5], ["Si", "2d", "1/3", "2/3", 0.7832], ["O", "2d", "1/3", "2/3", 0.0112], ["O", "6i", 0.1741, 0.8259, 0.6914]], "relaxed_in": "r²SCAN+U (U = 1 eV on V)", "starting_structure": "a calculated one from the Alexandria database"}, "values": {"band_gap_eV": 3.53, "gap_type": "indirect", "least_direct_gap_eV": 3.75, "sizes_of_the_largest_moments_within_atomic_spheres_μB": {"V": 2.23}}, "ground_state": {"method": "r²SCAN+U", "program": "dft", "energy_above_hull_meV_per_atom": 4, "band_gap_eV": 2.8, "magnetic_order": "antiferromagnetic"}, "run_times": {"this_property": ["HSE06 single point with band energies (28 atoms, 18 k-points, bands at 6 k-points, spin-polarised): 52 s on 16 vCPUs (AMD EPYC)."]}}